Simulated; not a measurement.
{"formula": "Ca2AlTaO6", "space_group": "P2_1/c", "property": "band gap", "method": {"name": "HSE06, without phonons or spin–orbit coupling, but for the values that name the coupling", "program": "dft", "known_error": "In our tests on 35 oxides of early transition metals to which it gave over 4 eV, HSE06's gap was always wider than the measured one, mostly an edge of absorption, by 1.0 eV on average."}, "notes": ["HSE06's band edges were sought on its k-mesh, at points where the ground state's bands lie at or near their edges, and where its own levels pointed to a narrower gap. So a place that symmetry doesn't fix is usually taken from those bands, and is only rough.", "The change that spin–orbit coupling makes to the gap is from HSE06 made self-consistent with it.", "Coordinates of k are in the reciprocal axes of the conventional cell."], "values": {"band_gap_eV": 5.88, "gap_type": "indirect", "valence_top_at": "near k = (0.4, 0.39, −0.4)", "conduction_bottom_at": "Γ", "least_direct_gap_eV": 5.96, "least_direct_gap_at": "Γ", "band_gap_with_spin_orbit_eV": 5.8, "least_direct_gap_with_spin_orbit_eV": 5.89}, "structure": {"cell": {"a": 5.362, "b": 5.424, "c": 9.298, "beta": 125.08}, "sites": [["Ca", "4e", 0.2416, 0.0359, 0.749], ["Al", "2a", 0, 0, 0], ["Ta", "2d", 0.5, 0, 0.5], ["O", "4e", 0.1707, 0.2174, 0.4628], ["O", "4e", 0.2449, 0.7091, 0.4622], ["O", "4e", 0.317, 0.0162, 0.2451]], "relaxed_in": "r²SCAN", "starting_structure": "a calculated one from the Open Quantum Materials Database"}, "ground_state": {"method": "r²SCAN", "program": "dft", "energy_above_hull_meV_per_atom": 0, "band_gap_eV": 4.77, "band_gap_with_spin_orbit_eV": 4.68, "magnetic_order": "none"}, "run_times": {"this_property": ["HSE06 single point with band energies, 2 runs (20 atoms): 20 s (18 k-points, bands at 1 k-point) and 41 s (24 k-points, bands at 3 k-points) on 16 vCPUs (AMD EPYC).", "HSE06+SOC single point with band energies (20 atoms, 18 k-points, bands at 1 k-point): 6.0 min on 16 vCPUs (Intel Xeon).", "Together these used 1.9 vCPU-hours."]}}